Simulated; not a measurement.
{"series": "SH, at the dangling bond that H127 leaves in a stack of SiO₂ on Si(110), and in stacks of the same bonding, by the channel's share of Ge", "what_changes": "the channel's share of Ge", "about": "These values are gathered from the members' own records, and the series may have further members that aren't given here. A pair of members is compared in the methods that have both. The methods disagree on it if two put it in opposite orders, each by more than any stated margin, and it's otherwise too close to tell if one is within that margin. Signs are counted likewise. A percentage is null where the mean size is within the margin. Agreement between methods doesn't show that they're right.", "quantities": [{"quantity": "the binding energy against the free atoms or radicals, in eV, with the Fermi level at mid-gap in the material that each member names", "methods_and_checks": [{"for": ["0%: a dangling bond on Si, backed by three O, with Si"], "about": "Plane-wave PAW DFT, with waves that fade out about a cutoff of 510 eV and end at 561, the one k-point (¼, ¼, ¼) and 0.01 eV of Gaussian smearing. The meta-GGA r²SCAN and the screened hybrid HSE06 each relaxed all the atoms, at a fixed lattice. The learned potential PET-MAD proposed the forms. Each defect is in its lowest held charge, and a group such as OH is whole unless a note says otherwise. A layer's band edges are calculated apart, in the same functional on a k-mesh, and lined up by the potential at its inner atoms. They are the bulk material's, and lack a thin layer's confinement, though a monolayer's are those of the lone sheet. A crystal's have r²SCAN's shift from spin–orbit coupling, which nothing else has, and a glass's lie in the tails of its bands. Against 10 measured activation energies of H₂'s reaction with dangling bonds and of the H's loss, with zero-point terms, HSE06 was 0.35 eV off on average (16% of their size). That missed our marks, but beat predicting no change between like cases. The others' mean misses were: HISS 0.36 eV (17%), r²SCAN 0.39 eV (18%). At the Si and Ge of a channel, its barriers counted from H₂ in the gas were on average 0.33 eV too low (21%), and its energies to free an H atom 0.48 eV too high (18%). Some of the measured barriers count from H₂ dissolved in the oxide, which could move that first error by 0.1 eV (6%) either way. Those are all in Si, SiGe, SiC or SiO₂, and no other material's, passivant's or step's energy was checked. r²SCAN's anharmonic X–H stretches were on average 2.6% from 12 measured ones, some of them on free surfaces. That failed our check, as it did no better between like cases than predicting no change. Against 10 measured levels of dangling bonds at Si and SiC under SiO₂, HSE06 was 0.58 eV off on average (28% of the gap). That failed our check, as it did no better between like cases than predicting no change. On Si its +1/0 levels were on average 0.31 eV too low (28%), and its 0/−1 levels 0.13 eV too high (12%). On SiC those of a C adatom over a second-layer C, which may not be the measured centre, were 2.01 eV too high (62%). Against 46 measured levels of main-group defects in bulk crystals, placed in the middle of such stacks' channels, HSE06 gave a value for 43, and was 0.13 eV off on average (7% of the gap). That missed our marks, but beat predicting no change between like cases. Against 24 measured levels of transition metals placed likewise, HSE06 was 0.18 eV off on average (13% of the gap). That passed our check. Against 9 measured levels in insulators, which are less surely assigned, HSE06 gave a value for 7, and was 0.54 eV off on average (8% of the insulator's calculated gap), mostly too low. That missed our marks, but beat predicting no change between like cases. Against 36 measured valence offsets at insulators, HSE06 was 0.73 eV off on average (36% of their size), mostly too low. That missed our marks, but beat predicting no change between like cases. HSE06's isotropic hyperfine couplings were a median of 22% from 9 measured ones. That missed our marks, but beat predicting no change between like cases. For SiO₂ on Si(110), the HSE06 barrier for holes from Si into amorphous SiO₂, as a mean over its interfaces, is 0.91 eV (20%) under the median of 4 laboratories' measurements. For SiO₂ on Si(110), the HSE06 barrier for electrons from the valence edge of Si into amorphous SiO₂, as a mean over its interfaces, is 0.33 eV (8%) under the median of 2 laboratories' measurements."}, {"for": ["25%: a dangling bond on Si, backed by three O, with Si₀.₇₅Ge₀.₂₅"], "about": "Plane-wave PAW DFT, with waves that fade out about a cutoff of 510 eV and end at 561, the one k-point (¼, ¼, ¼) and 0.01 eV of Gaussian smearing. The meta-GGA r²SCAN and the screened hybrid HSE06 each relaxed all the atoms, at a fixed lattice. The learned potential PET-MAD proposed the forms. Each defect is in its lowest held charge, and a group such as OH is whole unless a note says otherwise. A layer's band edges are calculated apart, in the same functional on a k-mesh, and lined up by the potential at its inner atoms. They are the bulk material's, and lack a thin layer's confinement, though a monolayer's are those of the lone sheet. A crystal's have r²SCAN's shift from spin–orbit coupling, which nothing else has, and a glass's lie in the tails of its bands. Against 10 measured activation energies of H₂'s reaction with dangling bonds and of the H's loss, with zero-point terms, HSE06 was 0.35 eV off on average (16% of their size). That missed our marks, but beat predicting no change between like cases. The others' mean misses were: HISS 0.36 eV (17%), r²SCAN 0.39 eV (18%). At the Si and Ge of a channel, its barriers counted from H₂ in the gas were on average 0.33 eV too low (21%), and its energies to free an H atom 0.48 eV too high (18%). Some of the measured barriers count from H₂ dissolved in the oxide, which could move that first error by 0.1 eV (6%) either way. Those are all in Si, SiGe, SiC or SiO₂, and no other material's, passivant's or step's energy was checked. r²SCAN's anharmonic X–H stretches were on average 2.6% from 12 measured ones, some of them on free surfaces. That failed our check, as it did no better between like cases than predicting no change. Against 10 measured levels of dangling bonds at Si and SiC under SiO₂, HSE06 was 0.58 eV off on average (28% of the gap). That failed our check, as it did no better between like cases than predicting no change. On Si its +1/0 levels were on average 0.31 eV too low (28%), and its 0/−1 levels 0.13 eV too high (12%). On SiC those of a C adatom over a second-layer C, which may not be the measured centre, were 2.01 eV too high (62%). Against 46 measured levels of main-group defects in bulk crystals, placed in the middle of such stacks' channels, HSE06 gave a value for 43, and was 0.13 eV off on average (7% of the gap). That missed our marks, but beat predicting no change between like cases. Against 24 measured levels of transition metals placed likewise, HSE06 was 0.18 eV off on average (13% of the gap). That passed our check. Against 9 measured levels in insulators, which are less surely assigned, HSE06 gave a value for 7, and was 0.54 eV off on average (8% of the insulator's calculated gap), mostly too low. That missed our marks, but beat predicting no change between like cases. Against 36 measured valence offsets at insulators, HSE06 was 0.73 eV off on average (36% of their size), mostly too low. That missed our marks, but beat predicting no change between like cases. HSE06's isotropic hyperfine couplings were a median of 22% from 9 measured ones. That missed our marks, but beat predicting no change between like cases."}], "members": [{"member": "0%: a dangling bond on Si, backed by three O, with Si", "note": "At mid-gap HSE06 has the charge +1 when bare, and 0 with the passivant. The stack was built round an H atom at this site, so a larger passivant may have less room than one that was there as the insulator grew.", "HSE06": 3.34, "HISS": 3.36, "r²SCAN": 3.6}, {"member": "25%: a dangling bond on Si, backed by three O, with Si₀.₇₅Ge₀.₂₅", "note": "At mid-gap HSE06 has the charge +1 when bare, and 0 with the passivant. The stack was built round an H atom at this site, so a larger passivant may have less room than one that was there as the insulator grew. Bare: In r²SCAN the search found a lower electronic state for charge −1, whose energy is given without a relaxation of its own.", "HSE06": 3.5, "HISS": 3.53, "r²SCAN": 3.74}], "agreement": {"margin": 0.05, "all methods": {"on_each_member's_sign": {"agree": 2, "disagree": 0}, "on_each_pair's_order": {"agree": 1, "disagree": 0}}, "HISS against HSE06": {"on_each_member's_sign": {"agree": 2, "disagree": 0}, "on_each_pair's_order": {"agree": 1, "disagree": 0}, "mean_difference": 0.025, "mean_absolute_difference_as_percent_of_the_mean_size": 0.7, "mean_absolute_difference_in_changes_between_members_as_percent_of_their_mean_size": 6.2}, "r²SCAN against HSE06": {"on_each_member's_sign": {"agree": 2, "disagree": 0}, "on_each_pair's_order": {"agree": 1, "disagree": 0}, "mean_difference": 0.25, "mean_absolute_difference_as_percent_of_the_mean_size": 7.3, "mean_absolute_difference_in_changes_between_members_as_percent_of_their_mean_size": 12.5}}}, {"quantity": "the energy that passivation takes up, in eV, with atoms exchanged with their elements and the Fermi level at mid-gap in the material that each member names", "methods_and_checks": [{"for": ["0%: a dangling bond on Si, backed by three O, with Si"], "about": "Plane-wave PAW DFT, with waves that fade out about a cutoff of 510 eV and end at 561, the one k-point (¼, ¼, ¼) and 0.01 eV of Gaussian smearing. The meta-GGA r²SCAN and the screened hybrid HSE06 each relaxed all the atoms, at a fixed lattice. The learned potential PET-MAD proposed the forms. Each defect is in its lowest held charge, and a group such as OH is whole unless a note says otherwise. A layer's band edges are calculated apart, in the same functional on a k-mesh, and lined up by the potential at its inner atoms. They are the bulk material's, and lack a thin layer's confinement, though a monolayer's are those of the lone sheet. A crystal's have r²SCAN's shift from spin–orbit coupling, which nothing else has, and a glass's lie in the tails of its bands. Against 10 measured activation energies of H₂'s reaction with dangling bonds and of the H's loss, with zero-point terms, HSE06 was 0.35 eV off on average (16% of their size). That missed our marks, but beat predicting no change between like cases. The others' mean misses were: HISS 0.36 eV (17%), r²SCAN 0.39 eV (18%). At the Si and Ge of a channel, its barriers counted from H₂ in the gas were on average 0.33 eV too low (21%), and its energies to free an H atom 0.48 eV too high (18%). Some of the measured barriers count from H₂ dissolved in the oxide, which could move that first error by 0.1 eV (6%) either way. Those are all in Si, SiGe, SiC or SiO₂, and no other material's, passivant's or step's energy was checked. r²SCAN's anharmonic X–H stretches were on average 2.6% from 12 measured ones, some of them on free surfaces. That failed our check, as it did no better between like cases than predicting no change. Against 10 measured levels of dangling bonds at Si and SiC under SiO₂, HSE06 was 0.58 eV off on average (28% of the gap). That failed our check, as it did no better between like cases than predicting no change. On Si its +1/0 levels were on average 0.31 eV too low (28%), and its 0/−1 levels 0.13 eV too high (12%). On SiC those of a C adatom over a second-layer C, which may not be the measured centre, were 2.01 eV too high (62%). Against 46 measured levels of main-group defects in bulk crystals, placed in the middle of such stacks' channels, HSE06 gave a value for 43, and was 0.13 eV off on average (7% of the gap). That missed our marks, but beat predicting no change between like cases. Against 24 measured levels of transition metals placed likewise, HSE06 was 0.18 eV off on average (13% of the gap). That passed our check. Against 9 measured levels in insulators, which are less surely assigned, HSE06 gave a value for 7, and was 0.54 eV off on average (8% of the insulator's calculated gap), mostly too low. That missed our marks, but beat predicting no change between like cases. Against 36 measured valence offsets at insulators, HSE06 was 0.73 eV off on average (36% of their size), mostly too low. That missed our marks, but beat predicting no change between like cases. HSE06's isotropic hyperfine couplings were a median of 22% from 9 measured ones. That missed our marks, but beat predicting no change between like cases. For SiO₂ on Si(110), the HSE06 barrier for holes from Si into amorphous SiO₂, as a mean over its interfaces, is 0.91 eV (20%) under the median of 4 laboratories' measurements. For SiO₂ on Si(110), the HSE06 barrier for electrons from the valence edge of Si into amorphous SiO₂, as a mean over its interfaces, is 0.33 eV (8%) under the median of 2 laboratories' measurements."}, {"for": ["25%: a dangling bond on Si, backed by three O, with Si₀.₇₅Ge₀.₂₅"], "about": "Plane-wave PAW DFT, with waves that fade out about a cutoff of 510 eV and end at 561, the one k-point (¼, ¼, ¼) and 0.01 eV of Gaussian smearing. The meta-GGA r²SCAN and the screened hybrid HSE06 each relaxed all the atoms, at a fixed lattice. The learned potential PET-MAD proposed the forms. Each defect is in its lowest held charge, and a group such as OH is whole unless a note says otherwise. A layer's band edges are calculated apart, in the same functional on a k-mesh, and lined up by the potential at its inner atoms. They are the bulk material's, and lack a thin layer's confinement, though a monolayer's are those of the lone sheet. A crystal's have r²SCAN's shift from spin–orbit coupling, which nothing else has, and a glass's lie in the tails of its bands. Against 10 measured activation energies of H₂'s reaction with dangling bonds and of the H's loss, with zero-point terms, HSE06 was 0.35 eV off on average (16% of their size). That missed our marks, but beat predicting no change between like cases. The others' mean misses were: HISS 0.36 eV (17%), r²SCAN 0.39 eV (18%). At the Si and Ge of a channel, its barriers counted from H₂ in the gas were on average 0.33 eV too low (21%), and its energies to free an H atom 0.48 eV too high (18%). Some of the measured barriers count from H₂ dissolved in the oxide, which could move that first error by 0.1 eV (6%) either way. Those are all in Si, SiGe, SiC or SiO₂, and no other material's, passivant's or step's energy was checked. r²SCAN's anharmonic X–H stretches were on average 2.6% from 12 measured ones, some of them on free surfaces. That failed our check, as it did no better between like cases than predicting no change. Against 10 measured levels of dangling bonds at Si and SiC under SiO₂, HSE06 was 0.58 eV off on average (28% of the gap). That failed our check, as it did no better between like cases than predicting no change. On Si its +1/0 levels were on average 0.31 eV too low (28%), and its 0/−1 levels 0.13 eV too high (12%). On SiC those of a C adatom over a second-layer C, which may not be the measured centre, were 2.01 eV too high (62%). Against 46 measured levels of main-group defects in bulk crystals, placed in the middle of such stacks' channels, HSE06 gave a value for 43, and was 0.13 eV off on average (7% of the gap). That missed our marks, but beat predicting no change between like cases. Against 24 measured levels of transition metals placed likewise, HSE06 was 0.18 eV off on average (13% of the gap). That passed our check. Against 9 measured levels in insulators, which are less surely assigned, HSE06 gave a value for 7, and was 0.54 eV off on average (8% of the insulator's calculated gap), mostly too low. That missed our marks, but beat predicting no change between like cases. Against 36 measured valence offsets at insulators, HSE06 was 0.73 eV off on average (36% of their size), mostly too low. That missed our marks, but beat predicting no change between like cases. HSE06's isotropic hyperfine couplings were a median of 22% from 9 measured ones. That missed our marks, but beat predicting no change between like cases."}], "members": [{"member": "0%: a dangling bond on Si, backed by three O, with Si", "note": "At mid-gap HSE06 has the charge +1 when bare, and 0 with the passivant. The stack was built round an H atom at this site, so a larger passivant may have less room than one that was there as the insulator grew.", "HSE06": -2.0, "HISS": -2.12, "r²SCAN": -2.16}, {"member": "25%: a dangling bond on Si, backed by three O, with Si₀.₇₅Ge₀.₂₅", "note": "At mid-gap HSE06 has the charge +1 when bare, and 0 with the passivant. The stack was built round an H atom at this site, so a larger passivant may have less room than one that was there as the insulator grew. Bare: In r²SCAN the search found a lower electronic state for charge −1, whose energy is given without a relaxation of its own.", "HSE06": -2.15, "HISS": -2.3, "r²SCAN": -2.3}], "agreement": {"margin": 0.05, "all methods": {"on_each_member's_sign": {"agree": 2, "disagree": 0}, "on_each_pair's_order": {"agree": 1, "disagree": 0}}, "HISS against HSE06": {"on_each_member's_sign": {"agree": 2, "disagree": 0}, "on_each_pair's_order": {"agree": 1, "disagree": 0}, "mean_difference": -0.135, "mean_absolute_difference_as_percent_of_the_mean_size": 6.5, "mean_absolute_difference_in_changes_between_members_as_percent_of_their_mean_size": 20.0}, "r²SCAN against HSE06": {"on_each_member's_sign": {"agree": 2, "disagree": 0}, "on_each_pair's_order": {"agree": 1, "disagree": 0}, "mean_difference": -0.155, "mean_absolute_difference_as_percent_of_the_mean_size": 7.5, "mean_absolute_difference_in_changes_between_members_as_percent_of_their_mean_size": 6.7}}}]}